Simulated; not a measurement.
{"step": "cyclo[CCCH2CHCCCHCH]* → cyclo[CCCHCHCCCHCH]* + H*", "face": "IrAl(110)", "about": "Part of a network of reactions for the thermal atomic layer deposition of IrAl on itself. The slab was cut from the crystal at rev-vdW-DF2's lattice (a = 3.006 Å), and is 6.5 Å thick, with its lowest 50% of atoms held and Al and Ir outermost. In rev-vdW-DF2 it had the lowest surface energy, by only 1 to 3%, of 8 endings of 5 low-index faces that aren't polar, each in its smallest cell, at chemical potentials midway between those of the film's equilibria with its two neighbouring solids. In rev-vdW-DF2's tests of this slab with Cl, CO and an adatom, a finer k-mesh than the energies' moved an energy of adsorption by up to 0.04 eV (2.2%), a wider cell (where the site was the same) by 0.02 eV (1.0%), and more held layers by 0.08 eV (4.1%), where the percentages are of those energies' mean size.", "method": "Plane-wave PAW DFT in our DFT code. rev-vdW-DF2 made the structures and vibrations, from starts that learned potentials proposed, and r²SCAN+rVV10, optB88-vdW and RPBE are single points on those structures. optB88-vdW is close kin to rev-vdW-DF2, so their agreement shows little, and RPBE has no dispersion, so it binds large fragments too weakly. A star marks what is adsorbed. Each fragment is alone in its cell on a clean face, where a film that grows is crowded and rough. Energies are electronic, with no zero-point energy unless they say so. The slab is Al32Ir32, with its lowest 32 atoms held, in a cell of 1.02 nm² by 22.5 Å, with a dipole correction. Its k-mesh is 2×2 shifted for structures and 3×3 for energies, which are extrapolated from a Gaussian smearing of 0.2 eV. Each energy had a search for lower electronic states. rev-vdW-DF2's also tested for a magnet, and the other methods have spin only where it found one. Wavenumbers are with the slab held still, so by the reduced mass the stretch of a bond to one of its atoms is too low, by up to about half where that atom is much the lighter. Reactants and products are each at their lowest found, and apart, from runs that aren't among those timed here. Atoms count as bonded within 1.22 times the sum of their covalent radii plus 0.1 Å, and hollows of different stacking aren't told apart.", "search": "The learned potential PET-MAD began 18 scans and 40 guesses with the bonds half made, and refined the lowest, which it also tried at 24 other places. Another learned potential climbed from 32 copies of the lowest tops. DFT tried 1 of the lowest paths, and a lower one may exist. Moves between sites and conformers are taken to be faster than the step. One calculator jumped between all these structures, which is the likely cause of any warning on its trajectory's energy.", "known_errors": ["Against 15 barriers of small molecules on Ru, Rh, Ir and NiAl, derived from measurements (three are those of functionals that match molecular beams, one of them RPBE), the mean absolute error was 0.41 eV (46% of the mean size) in rev-vdW-DF2, 0.50 (55%) in r²SCAN+rVV10, 0.35 (39%) in optB88-vdW and 0.16 (18%) in RPBE. On average rev-vdW-DF2 put the 7 from the gas 0.56 eV (77%) too low, the 5 splittings on the surface 0.29 eV (31%) too low and the 3 recombinations 0.28 eV (22%) too high. In rev-vdW-DF2, 29 differences between them of over 0.2 eV (0.87 on average) were 58% off, and 86% had the right sign. So rev-vdW-DF2 missed our pass mark (0.2 eV and 25%, with differences under 50% off and 85% right in sign). RPBE met it. Trends between faces are barely tested. No measured case had a halogen, a precursor or a large ligand, or was on Mo or a silicide.", "A random 162 steps were searched again on PET-MAD alone, about three times as hard and from another seed. In rev-vdW-DF2 its top was over 0.1 eV lower (about 14% of a typical barrier) in 24, and that much higher in 11. Only 10 of the lower ones were converged saddles that lead to the products, and those were at most 0.5 eV lower.", "As a test of the program alone, VASP made r²SCAN+rVV10 single points on the same structures for 1099 steps of smaller fragments without spin. Its barriers differed from our DFT code's by a mean 0.004 eV (0.6% of their mean size), and by at most 0.03."], "outcome": "The top is a saddle that was converged on DFT's forces, with a negative curvature along its mode. DFT relaxations from its two sides gave the structures before and after it. Those could stop at 0.05 eV/Å, so either may be a shelf and no true minimum.", "top_above_the_reactants_eV": {"rev-vdW-DF2": 1.14, "r²SCAN+rVV10": 1.09, "optB88-vdW": 1.25, "RPBE": 1.18, "range": "0.16 eV, 14% of their mean size (0.16 eV without RPBE)"}, "reaction_energy_eV": {"rev-vdW-DF2": -0.07, "r²SCAN+rVV10": -0.15, "optB88-vdW": 0.02, "RPBE": -0.04, "range": "0.17 eV, of values near zero (0.17 eV without RPBE)", "signs": "too near zero to tell"}, "rates": {"about": "By transition-state theory, at kT/h over the highest in free energy of the top and the two sides, with no tunnelling, diffusion or count of equivalent paths. Where two fragments meet, a constant is per site, and is to be multiplied by both coverages. The adsorbate's atoms vibrate harmonically on a rigid slab, with imaginary modes and those under 50 cm⁻¹ raised to that, which understates the entropy of what is loosely bound.", "°C": [200, 300, 400], "forward": {"rev-vdW-DF2_zero_point_change_to_the_top_eV": -0.16, "rev-vdW-DF2_prefactor_over_the_top_at_300_°C_per_s": "1.0e+13", "log10_rate_constant_per_s": {"rev-vdW-DF2": [2.5, 4.4, 5.7], "r²SCAN+rVV10": [3.1, 4.9, 6.1], "optB88-vdW": [1.3, 3.4, 4.9], "RPBE": [2.0, 4.0, 5.4], "range": [1.8, 1.5, 1.2], "range_without_RPBE": [1.8, 1.5, 1.2]}}, "backward": {"rev-vdW-DF2_zero_point_change_to_the_top_eV": -0.01, "rev-vdW-DF2_prefactor_over_the_top_at_300_°C_per_s": "2.7e+12", "log10_rate_constant_per_s": {"rev-vdW-DF2": [-0.4, 1.8, 3.4], "r²SCAN+rVV10": [-0.6, 1.7, 3.3], "optB88-vdW": [-0.7, 1.6, 3.2], "RPBE": [-0.6, 1.7, 3.3], "range": [0.3, 0.2, 0.2], "range_without_RPBE": [0.3, 0.2, 0.2]}}}, "in_rev-vdW-DF2": {"apart": {"cyclo[CCCH2CHCCCHCH]*": "C to 2 Al and 1 Ir (×4); C to 1 Ir", "cyclo[CCCHCHCCCHCH]*": "C to 2 Al and 1 Ir (×4); C to 1 Ir (×2)", "H*": "H to 1 Ir"}, "along_the_path": {"before": {"eV_against_the_top_on_the_structures_mesh": -1.21, "parting_C5–H7_Å": 1.1, "bonded": "C to 2 Al and 1 Ir (×4); C to 1 Ir"}, "top": {"eV_against_the_top_on_the_structures_mesh": 0.0, "parting_C5–H7_Å": 1.5, "bonded": "C to 2 Al and 1 Ir (×4); C to 1 Ir (×2); H to 1 Ir"}, "after": {"eV_against_the_top_on_the_structures_mesh": -0.44, "parting_C5–H7_Å": 2.35, "bonded": "C to 2 Al and 1 Ir (×4); C to 1 Ir (×2); H to 1 Al and 1 Ir"}}, "at_the_top": {"bonds_to_the_slab_Å": {"C1–Ir(s)": [2.13], "C1–Al(s)": [2.28, 2.45], "C2–Ir(s)": [2.08], "C2–Al(s)": [2.27, 2.33], "C3–Ir(s)": [2.24], "C5–Ir(s)": [2.35], "H7–Ir(s)": [1.73], "C8–Ir(s)": [2.08], "C8–Al(s)": [2.24, 2.38], "C9–Ir(s)": [2.12], "C9–Al(s)": [2.29, 2.5]}, "own_bonds_Å": {"C1–C2": 1.39, "C2–C3": 1.44, "C3–C5": 1.51, "C5–C8": 1.46, "C8–C9": 1.38, "C9–C10": 1.49, "C1–C12": 1.48, "C10–C12": 1.35}, "bader_charge_e": -1.78, "bader_charges_e": {"C1": -0.37, "C2": -0.56, "C3": -0.06, "C5": -0.02, "C8": -0.56, "C9": -0.33, "C10": -0.03, "C12": -0.02}, "work_function_eV": {"clean": 5.22, "with_it": 4.09}, "d_band_centre_of_the_bonded_atoms_when_clean_eV": -1.69, "largest_move_of_a_slab_atom_Å": 0.33, "wavenumbers_cm-1": "876i 163 193 228 269 306 324 342 379 441 471 506 520 597 644 686 711 730 810 819 842 879 907 950 1025 1047 1078 1117 1181 1261 1301 1449 1460 1512 1712 2993 3065 3066 3084", "structure_Å": "C1 0.00 0.00 1.42; C2 -1.15 0.76 1.33; C3 -1.73 1.92 1.97; H4 -2.49 1.83 2.75; C5 -0.80 3.12 2.05; H6 -0.82 3.71 2.98; H7 -1.43 4.30 1.38; C8 0.46 2.99 1.33; C9 1.57 2.18 1.43; C10 1.66 1.29 2.62; H11 2.41 1.47 3.38; C12 0.86 0.19 2.61; H13 0.92 -0.59 3.38; Al(s) -1.66 -1.05 -0.04; Al(s) 0.26 1.47 -0.30; Ir(s) 1.01 -0.96 -0.18; Ir(s) -2.39 1.56 -0.14; Ir(s) -0.64 3.99 -0.13; Al(s) 2.02 4.15 -0.04; Ir(s) 2.82 1.59 -0.17"}}, "run_times": ["a search for a fragment's poses with the learned potential PET-MAD (77 atoms): 385 s on 16 vCPUs (AMD EPYC).", "a search for a step's saddles with the learned potential PET-MAD (77 atoms): 356 s on 16 vCPUs (AMD EPYC).", "rev-vdW-DF2 search for a saddle and its ends in our DFT code, with the learned potential PET-MAD choosing the steps (77 atoms): 174 s on 16 vCPUs (AMD EPYC).", "rev-vdW-DF2 relaxation of a slab in our DFT code (64 atoms): 18 s on 16 vCPUs (AMD EPYC).", "rev-vdW-DF2 single point on a slab in our DFT code, with a search for lower electronic states, 3 runs (64 to 77 atoms): 18 to 173 s each on 16 vCPUs (AMD EPYC).", "r²SCAN+rVV10 single point on a slab in our DFT code, with a search for lower electronic states, 2 runs (64 to 77 atoms): 67 to 92 s each on 16 vCPUs (AMD EPYC).", "optB88-vdW single point on a slab in our DFT code, with a search for lower electronic states, 2 runs (64 to 77 atoms): 24 to 30 s each on 16 vCPUs (AMD EPYC).", "RPBE single point on a slab in our DFT code, with a search for lower electronic states, 2 runs (64 to 77 atoms): 18 to 22 s each on 16 vCPUs (AMD EPYC).", "searches for saddles and their ends with a learned potential, and not DFT (77 atoms): 13 s on one shared H100.", "rev-vdW-DF2 force constants of an adsorbate by finite differences in our DFT code, 3 runs (77 atoms): 174 to 431 s each on 16 vCPUs (AMD EPYC)."]}